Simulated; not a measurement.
{"formula": "CuRhAsO6", "space_group": "Cc", "property": "magnetic ground state among collinear orders", "method": {"name": "r²SCAN+U (U = 3 eV on Cu)", "program": "dft", "known_error": "It can choose the wrong order, or give one to a crystal that really has none, and on three antiferromagnets of divalent Cu in our tests, r²SCAN with a U made the strongest coupling 1.3 to 1.9 times the measured one. Its competing phases and elements may have used any of our builds. Put on one zero, their energies agreed within 0.13 meV per atom in nine of ten, but about one magnetic run in fifty ended in another state."}, "notes": ["The moments are spins alone, and a site's is that within a sphere whose radius is about 0.4 of its atom's shortest bond. That holds only a third to three quarters of a 4d or 5d ion's spin.", "A label such as O2 counts that element's sites, in the structure's order.", "Where Cu is beyond divalent, the gap and the moments can be false: r²SCAN with a U gave both to LaCuO₃, whose films are paramagnetic metals (Wang et al., arXiv:2504.07369, 2025).", "With a U, an order of the d orbitals can distort a crystal far more than it really does."], "caution": "Some of these results are doubtful; see the notes after them.", "values": {"magnetic_order": "antiferromagnetic", "kind_of_order_is_decided_in_this_method": true, "net_moment_μB_per_formula_unit": 0.0, "site_moments_μB": {"Cu": [0.74, -0.74], "Rh": [0.67, -0.67], "O2": [0.12, -0.12], "O5": [0.05, -0.05], "O3": [0.18, -0.18], "O4": [0.08, -0.08], "O1": [0.22, -0.22], "O6": [0.23, -0.23]}, "list_of_orders": [{"order": "the ground state's order (spins opposed in half of the Cu–Rh pairs at 3.47 Å, half at 3.59 Å, all of the Cu–Cu pairs at 4.37 Å, none of the Rh–Rh pairs at 5.06 Å and all at 5.08 Å)", "energy_meV_per_magnetic_atom": -4.6}, {"order": "spins opposed in half of the Cu–Rh pairs at 3.47 Å, half at 3.59 Å, all of the Cu–Cu pairs at 4.37 Å, none of the Rh–Rh pairs at 5.06 Å and none at 5.08 Å", "energy_meV_per_magnetic_atom": -3.1}, {"order": "spins opposed in half of the Cu–Rh pairs at 3.47 Å, half at 3.59 Å, none of the Cu–Cu pairs at 4.37 Å, none of the Rh–Rh pairs at 5.06 Å and all at 5.08 Å", "energy_meV_per_magnetic_atom": -1.7}, {"order": "Cu opposed to Rh (spins opposed in all of the Cu–Rh pairs at 3.47 Å, all at 3.59 Å, none of the Cu–Cu pairs at 4.37 Å, none of the Rh–Rh pairs at 5.06 Å and none at 5.08 Å)", "energy_meV_per_magnetic_atom": -1.1}, {"order": "parallel spins", "energy_meV_per_magnetic_atom": 0}]}, "structure": {"cell": {"a": 5.064, "b": 8.394, "c": 8.772, "beta": 95.66}, "sites": [["Cu", "4a", 0, 0.0003, 0], ["Rh", "4a", 0.0012, 0.3373, 0.7512], ["As", "4a", 0.0008, 0.327, 0.2508], ["O", "4a", 0.123, 0.4898, 0.1359], ["O", "4a", 0.1496, 0.1769, 0.1342], ["O", "4a", 0.1766, 0.1716, 0.6367], ["O", "4a", 0.3227, 0.3263, 0.3667], ["O", "4a", 0.3495, 0.3229, 0.8684], ["O", "4a", 0.3768, 0.0111, 0.8656]], "relaxed_in": "r²SCAN+U (U = 3 eV on Cu)", "starting_structure": "a calculated one from the Alexandria database"}, "ground_state": {"method": "r²SCAN+U", "program": "dft", "energy_above_hull_meV_per_atom": 106}, "notes_on_the_results": {"notes": ["By their coarse meshes of k-points, the list's energies can be several meV off.", "The crystal's structure is within 0.1 Å of space group C2/c.", "The crystal's relaxation began in space group P-31c with 18 atoms in the primitive cell, and didn't keep that symmetry.", "Spins are opposed in all of the Cu–Rh pairs at 3.45 Å and in none at 3.47 Å. The spins form (001) layers 2.2 Å apart, two up and two down.", "This is the lowest state found from 14 collinear starts. The list's distances and energies, per Cu or Rh atom, are from rougher runs with fewer k-points, on the structure relaxed from parallel spins. With the two compared states relaxed and with the full k-points, this state lies 7.1 meV per Cu or Rh atom below parallel spins. The list leaves out further states, from +11.5 up.", "The electrons with a U may settle in several states, and this is the lowest that a search found in this cell. The orbitals with a U have less symmetry than the starting structure, and the atoms were free to follow. A run that starts from free atoms' orbitals, with high parallel spins, ends instead in a metal. That lies 9 meV per atom above the lowest state that a search of the orbitals finds, with both on a starting guess that a learned potential had relaxed and DFT hadn't.", "The crystal has moments on Rh, which has no U, and in our tests on such compounds so narrow a gap in r²SCAN+U was typically a seventh of HSE06's.", "The ground state leaves out spin–orbit coupling, which is strong on Rh, and can change or remove the moments, and with them the order and any gap."]}}